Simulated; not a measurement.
{"formula": "Ca6Si2O", "space_group": "Fm-3m", "property": "electric field gradients and quadrupole couplings", "method": {"name": "r²SCAN", "program": "dft", "known_error": "In our tests on 74 crystals, 83 quadrupole couplings of various elements lay typically 10% from the measured ones, and within 25% four times in five, though small ones can be far off."}, "notes": ["The gradients are for atoms at rest. Vzz is the tensor's principal value of largest size. A coupling is the size of eQVzz/h, for the isotope's tabulated quadrupole moment Q (Stone, IAEA, INDC(NDS)-0833, 2021)."], "caution": "The crystal's structure or ground state is in some doubt; see the notes after the results.", "values": {"sites": {"Ca": {"Vzz_1e21_V_per_m2": -2.94, "asymmetry": 0.0, "Vzz_axis": "along ⟨100⟩ (towards a neighbouring O)", "isotope": "43Ca", "quadrupole_coupling_size_MHz": 2.9, "highest_NQR_line_MHz": 0.622}, "Si": {"Vzz_1e21_V_per_m2": 0.0}, "O": {"Vzz_1e21_V_per_m2": 0.0}}}, "structure": {"cell": {"a": 9.538}, "sites": [["Ca", "24e", 0.2462, 0, 0], ["Si", "8c", 0.25, 0.25, 0.25], ["O", "4a", 0, 0, 0]], "relaxed_in": "r²SCAN", "starting_structure": "a calculated one from the Alexandria database"}, "ground_state": {"method": "r²SCAN", "program": "dft", "energy_above_hull_meV_per_atom": 89, "magnetic_order": "none"}, "notes_on_the_results": {"notes": ["Among the atoms of Ca, Vzz lies along 3 different directions.", "The remaining notes are on the crystal's structure and ground state.", "Another structure of this formula, one from Alexandria in space group P2_1/c, lies 22 meV per atom below the crystal.", "In r²SCAN, a gap as narrow as this crystal's is often half the real one, or less."]}, "run_times": {"this_property": ["r²SCAN single point with electric field gradients (9 atoms, 6×6×6 k-mesh): 6 s on 4 vCPUs (AMD EPYC)."]}}